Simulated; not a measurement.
{"formula": "Pd2Zn3In", "space_group": "P6/mmm", "property": "plasma frequency and Fermi velocity", "method": {"name": "r²SCAN", "program": "The DFT code and BoltzTraP2 26.3.1", "known_error": "In our tests on 28 metals, its plasma frequencies missed the measured ones by 13% in the median and were mostly too high, most of all in the magnets Fe and FeSn, at 1.7 and 2.6 times the measured."}, "notes": ["BoltzTraP2 interpolated the bands from 168 irreducible k-points. The sums over the Fermi surface are at 300 K, without spin–orbit coupling. The plasma frequency is Drude's, unscreened. All electrons are taken to have one mean free path λ, which isn't calculated. Correlations that make electrons heavier are left out."], "structure": {"cell": {"a": 5.077, "c": 4.338}, "sites": [["Pd", "2c", "1/3", "2/3", 0], ["Zn", "3g", 0.5, 0, 0.5], ["In", "1a", 0, 0, 0]], "relaxed_in": "r²SCAN", "starting_structure": "a calculated one from the Alexandria database"}, "values": {"plasma_frequency_eV": 6.88, "rms_fermi_velocity_1e5_m_per_s": 8.79, "resistivity_times_mean_free_path_1e-16_ohm_m2": 9.83, "lowest_plasma_frequency_eV": 6.23, "highest_plasma_frequency_eV": 8.03, "resistivity_times_mean_free_path_along_best_axis_1e-16_ohm_m2": 7.97, "resistivity_times_mean_free_path_along_worst_axis_1e-16_ohm_m2": 11.1}, "ground_state": {"method": "r²SCAN", "program": "dft", "energy_above_hull_meV_per_atom": 100, "magnetic_order": "none"}, "notes_on_the_results": {"notes": ["The plasma frequency is 6.23 eV in the ab plane and 8.03 along c, with a root mean square of 6.88. On their own k-mesh, these sums have 0.38 states per eV and atom at the Fermi level.", "The resistivity times λ is 11.1 × 10⁻¹⁶ Ω m² in the ab plane and 7.97 along c, with a harmonic mean of 9.83."]}, "run_times": {"this_property": ["r²SCAN single point with band energies, 3 runs (6 atoms, 576 k-points): from 10 s (bands at 72 k-points) to 20 s (bands at 320 k-points) on 4 vCPUs (AMD EPYC), summing to 40 s.", "BoltzTraP2, band interpolation and Boltzmann transport, 2 runs (6 atoms, 4 bands): 10 s (72 irreducible k-points) and 11 s (168 irreducible k-points) on 4 vCPUs (Intel Xeon).", "Together these used 4.1 vCPU-minutes."]}}